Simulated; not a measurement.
{"series": "on Si(100)-(2×1), with one H on each dimer atom: SiHL₃ swaps L for the hydrogen of Si–H", "what_changes": "the ligand L", "about": "These values are gathered from the members' own records, and the series may have further members that aren't given here. A pair of members is compared in the methods that have both. The methods disagree on it if two put it in opposite orders, each by more than any stated margin, and it's otherwise too close to tell if one is within that margin. Signs are counted likewise. A percentage is null where the mean size is within the margin. Agreement between methods doesn't show that they're right.", "quantities": [{"quantity": "the barrier from the lowest earlier minimum on the surface to the saddle, in eV", "methods_and_checks": ["Plane-wave PAW DFT on slabs in VASP 6.6.1, with no zero-point terms. A learned potential proposed the structures, r²SCAN+rVV10 converged them, and any other method is a single point on those. This sort of step hasn't been checked against measurements. Where 17 of our saddles' energies from the gas were set against experiments, mostly for small molecules on silicon and metals, r²SCAN+rVV10 was off by 0.38 eV on average (70% of their mean size), and too low in 16. On the same structures the error was 0.30 eV (55%) in rev-vdW-DF2, 0.28 eV (51%) in RPBE. These checks, and any counts of repeated searches, are from calculations in our DFT code, another code. On our DFT code's structures for 81 cases, VASP's barriers and energies differed from that code's by a mean 0.016 eV in r²SCAN+rVV10 (1.4% of their mean size), by 0.009 eV or less in HSE06-D3(BJ) and RPBE (under 1%), and by 0.031 eV in rev-vdW-DF2 (3%). In the 38 quickest of 64 cases that were repeated whole, r²SCAN+rVV10's values differed by a median 0.013 eV (1%). But three of those searches ended with another path or site, and had values up to fourfold, or 1.5 eV, apart. RPBE has no dispersion term, so can put a state that dispersion binds, as it does a large adsorbed molecule, far too high. The methods' agreement is therefore also counted without it. A value “on a cluster” is a hybrid's on the slab, corrected to the named method on a cluster that is cut from it, and so isn't independent of that hybrid's."], "members": [{"member": "Cl", "r²SCAN+rVV10": 1.59, "CCSD(T) on a cluster": 1.84, "HSE06-D3(BJ)": 1.59, "rev-vdW-DF2": 1.43, "RPBE": 1.78, "ωB97M-V on a cluster": 1.74}, {"member": "NMe₂", "r²SCAN+rVV10": 1.21, "HSE06-D3(BJ)": 1.18, "rev-vdW-DF2": 1.11, "RPBE": 1.85, "ωB97M-V on a cluster": 1.19}], "agreement": {"margin": 0.03, "all methods but CCSD(T) on a cluster and RPBE and ωB97M-V on a cluster": {"on_each_member's_sign": {"agree": 2, "disagree": 0}, "on_each_pair's_order": {"agree": 1, "disagree": 0}}, "all methods": {"on_each_member's_sign": {"agree": 2, "disagree": 0}, "on_each_pair's_order": {"agree": 0, "disagree": 1}}, "HSE06-D3(BJ) against r²SCAN+rVV10": {"on_each_member's_sign": {"agree": 2, "disagree": 0}, "on_each_pair's_order": {"agree": 1, "disagree": 0}, "mean_difference": -0.015, "mean_absolute_difference_as_percent_of_the_mean_size": 1.1, "mean_absolute_difference_in_changes_between_members_as_percent_of_their_mean_size": 7.9}, "rev-vdW-DF2 against r²SCAN+rVV10": {"on_each_member's_sign": {"agree": 2, "disagree": 0}, "on_each_pair's_order": {"agree": 1, "disagree": 0}, "mean_difference": -0.13, "mean_absolute_difference_as_percent_of_the_mean_size": 9.3, "mean_absolute_difference_in_changes_between_members_as_percent_of_their_mean_size": 15.8}, "RPBE against r²SCAN+rVV10": {"on_each_member's_sign": {"agree": 2, "disagree": 0}, "on_each_pair's_order": {"agree": 0, "disagree": 1}, "mean_difference": 0.415, "mean_absolute_difference_as_percent_of_the_mean_size": 29.6, "mean_absolute_difference_in_changes_between_members_as_percent_of_their_mean_size": 118.4}, "ωB97M-V on a cluster against r²SCAN+rVV10": {"on_each_member's_sign": {"agree": 2, "disagree": 0}, "on_each_pair's_order": {"agree": 1, "disagree": 0}, "mean_difference": 0.065, "mean_absolute_difference_as_percent_of_the_mean_size": 6.1, "mean_absolute_difference_in_changes_between_members_as_percent_of_their_mean_size": 44.7}}}, {"quantity": "the largest rise on the whole way from the reactants to the products, any desorption included, in eV", "methods_and_checks": ["Plane-wave PAW DFT on slabs in VASP 6.6.1, with no zero-point terms. A learned potential proposed the structures, r²SCAN+rVV10 converged them, and any other method is a single point on those. This sort of step hasn't been checked against measurements. Where 17 of our saddles' energies from the gas were set against experiments, mostly for small molecules on silicon and metals, r²SCAN+rVV10 was off by 0.38 eV on average (70% of their mean size), and too low in 16. On the same structures the error was 0.30 eV (55%) in rev-vdW-DF2, 0.28 eV (51%) in RPBE. These checks, and any counts of repeated searches, are from calculations in our DFT code, another code. On our DFT code's structures for 81 cases, VASP's barriers and energies differed from that code's by a mean 0.016 eV in r²SCAN+rVV10 (1.4% of their mean size), by 0.009 eV or less in HSE06-D3(BJ) and RPBE (under 1%), and by 0.031 eV in rev-vdW-DF2 (3%). In the 38 quickest of 64 cases that were repeated whole, r²SCAN+rVV10's values differed by a median 0.013 eV (1%). But three of those searches ended with another path or site, and had values up to fourfold, or 1.5 eV, apart. RPBE has no dispersion term, so can put a state that dispersion binds, as it does a large adsorbed molecule, far too high. The methods' agreement is therefore also counted without it. A value “on a cluster” is a hybrid's on the slab, corrected to the named method on a cluster that is cut from it, and so isn't independent of that hybrid's."], "members": [{"member": "Cl", "r²SCAN+rVV10": 1.59, "CCSD(T) on a cluster": 1.84, "HSE06-D3(BJ)": 1.59, "rev-vdW-DF2": 1.43, "RPBE": 2.03, "ωB97M-V on a cluster": 1.74}, {"member": "NMe₂", "r²SCAN+rVV10": 1.21, "HSE06-D3(BJ)": 1.18, "rev-vdW-DF2": 1.11, "RPBE": 2.25, "ωB97M-V on a cluster": 1.19}], "agreement": {"margin": 0.03, "all methods but CCSD(T) on a cluster and RPBE and ωB97M-V on a cluster": {"on_each_member's_sign": {"agree": 2, "disagree": 0}, "on_each_pair's_order": {"agree": 1, "disagree": 0}}, "all methods": {"on_each_member's_sign": {"agree": 2, "disagree": 0}, "on_each_pair's_order": {"agree": 0, "disagree": 1}}, "HSE06-D3(BJ) against r²SCAN+rVV10": {"on_each_member's_sign": {"agree": 2, "disagree": 0}, "on_each_pair's_order": {"agree": 1, "disagree": 0}, "mean_difference": -0.015, "mean_absolute_difference_as_percent_of_the_mean_size": 1.1, "mean_absolute_difference_in_changes_between_members_as_percent_of_their_mean_size": 7.9}, "rev-vdW-DF2 against r²SCAN+rVV10": {"on_each_member's_sign": {"agree": 2, "disagree": 0}, "on_each_pair's_order": {"agree": 1, "disagree": 0}, "mean_difference": -0.13, "mean_absolute_difference_as_percent_of_the_mean_size": 9.3, "mean_absolute_difference_in_changes_between_members_as_percent_of_their_mean_size": 15.8}, "RPBE against r²SCAN+rVV10": {"on_each_member's_sign": {"agree": 2, "disagree": 0}, "on_each_pair's_order": {"agree": 0, "disagree": 1}, "mean_difference": 0.74, "mean_absolute_difference_as_percent_of_the_mean_size": 52.9, "mean_absolute_difference_in_changes_between_members_as_percent_of_their_mean_size": 157.9}, "ωB97M-V on a cluster against r²SCAN+rVV10": {"on_each_member's_sign": {"agree": 2, "disagree": 0}, "on_each_pair's_order": {"agree": 1, "disagree": 0}, "mean_difference": 0.065, "mean_absolute_difference_as_percent_of_the_mean_size": 6.1, "mean_absolute_difference_in_changes_between_members_as_percent_of_their_mean_size": 44.7}}}, {"quantity": "the saddle's energy from the gas, in eV", "methods_and_checks": ["Plane-wave PAW DFT on slabs in VASP 6.6.1, with no zero-point terms. A learned potential proposed the structures, r²SCAN+rVV10 converged them, and any other method is a single point on those. This sort of step hasn't been checked against measurements. Where 17 of our saddles' energies from the gas were set against experiments, mostly for small molecules on silicon and metals, r²SCAN+rVV10 was off by 0.38 eV on average (70% of their mean size), and too low in 16. On the same structures the error was 0.30 eV (55%) in rev-vdW-DF2, 0.28 eV (51%) in RPBE. These checks, and any counts of repeated searches, are from calculations in our DFT code, another code. On our DFT code's structures for 81 cases, VASP's barriers and energies differed from that code's by a mean 0.016 eV in r²SCAN+rVV10 (1.4% of their mean size), by 0.009 eV or less in HSE06-D3(BJ) and RPBE (under 1%), and by 0.031 eV in rev-vdW-DF2 (3%). In the 38 quickest of 64 cases that were repeated whole, r²SCAN+rVV10's values differed by a median 0.013 eV (1%). But three of those searches ended with another path or site, and had values up to fourfold, or 1.5 eV, apart. RPBE has no dispersion term, so can put a state that dispersion binds, as it does a large adsorbed molecule, far too high. The methods' agreement is therefore also counted without it. A value “on a cluster” is a hybrid's on the slab, corrected to the named method on a cluster that is cut from it, and so isn't independent of that hybrid's."], "members": [{"member": "Cl", "r²SCAN+rVV10": 1.28, "CCSD(T) on a cluster": 1.42, "HSE06-D3(BJ)": 1.12, "rev-vdW-DF2": 1.09, "RPBE": 2.03, "ωB97M-V on a cluster": 1.31}, {"member": "NMe₂", "r²SCAN+rVV10": 0.64, "HSE06-D3(BJ)": 0.5, "rev-vdW-DF2": 0.53, "RPBE": 2.25, "ωB97M-V on a cluster": 0.55}], "agreement": {"margin": 0.03, "all methods but CCSD(T) on a cluster and RPBE and ωB97M-V on a cluster": {"on_each_member's_sign": {"agree": 2, "disagree": 0}, "on_each_pair's_order": {"agree": 1, "disagree": 0}}, "all methods": {"on_each_member's_sign": {"agree": 2, "disagree": 0}, "on_each_pair's_order": {"agree": 0, "disagree": 1}}, "HSE06-D3(BJ) against r²SCAN+rVV10": {"on_each_member's_sign": {"agree": 2, "disagree": 0}, "on_each_pair's_order": {"agree": 1, "disagree": 0}, "mean_difference": -0.15, "mean_absolute_difference_as_percent_of_the_mean_size": 15.6, "mean_absolute_difference_in_changes_between_members_as_percent_of_their_mean_size": 3.1}, "rev-vdW-DF2 against r²SCAN+rVV10": {"on_each_member's_sign": {"agree": 2, "disagree": 0}, "on_each_pair's_order": {"agree": 1, "disagree": 0}, "mean_difference": -0.15, "mean_absolute_difference_as_percent_of_the_mean_size": 15.6, "mean_absolute_difference_in_changes_between_members_as_percent_of_their_mean_size": 12.5}, "RPBE against r²SCAN+rVV10": {"on_each_member's_sign": {"agree": 2, "disagree": 0}, "on_each_pair's_order": {"agree": 0, "disagree": 1}, "mean_difference": 1.18, "mean_absolute_difference_as_percent_of_the_mean_size": 122.9, "mean_absolute_difference_in_changes_between_members_as_percent_of_their_mean_size": 134.4}, "ωB97M-V on a cluster against r²SCAN+rVV10": {"on_each_member's_sign": {"agree": 2, "disagree": 0}, "on_each_pair's_order": {"agree": 1, "disagree": 0}, "mean_difference": -0.03, "mean_absolute_difference_as_percent_of_the_mean_size": 6.2, "mean_absolute_difference_in_changes_between_members_as_percent_of_their_mean_size": 18.8}}}, {"quantity": "the adsorption energy, in eV", "methods_and_checks": ["Plane-wave PAW DFT on slabs in VASP 6.6.1, with no zero-point terms. A learned potential proposed the structures, r²SCAN+rVV10 converged them, and any other method is a single point on those. This sort of step hasn't been checked against measurements. Where 17 of our saddles' energies from the gas were set against experiments, mostly for small molecules on silicon and metals, r²SCAN+rVV10 was off by 0.38 eV on average (70% of their mean size), and too low in 16. On the same structures the error was 0.30 eV (55%) in rev-vdW-DF2, 0.28 eV (51%) in RPBE. These checks, and any counts of repeated searches, are from calculations in our DFT code, another code. On our DFT code's structures for 81 cases, VASP's barriers and energies differed from that code's by a mean 0.016 eV in r²SCAN+rVV10 (1.4% of their mean size), by 0.009 eV or less in HSE06-D3(BJ) and RPBE (under 1%), and by 0.031 eV in rev-vdW-DF2 (3%). In the 38 quickest of 64 cases that were repeated whole, r²SCAN+rVV10's values differed by a median 0.013 eV (1%). But three of those searches ended with another path or site, and had values up to fourfold, or 1.5 eV, apart. RPBE has no dispersion term, so can put a state that dispersion binds, as it does a large adsorbed molecule, far too high. The methods' agreement is therefore also counted without it. A value “on a cluster” is a hybrid's on the slab, corrected to the named method on a cluster that is cut from it, and so isn't independent of that hybrid's."], "members": [{"member": "Cl", "r²SCAN+rVV10": -0.31, "CCSD(T) on a cluster": -0.43, "HSE06-D3(BJ)": -0.47, "rev-vdW-DF2": -0.34, "RPBE": 0.25, "ωB97M-V on a cluster": -0.43}, {"member": "NMe₂", "r²SCAN+rVV10": -0.57, "HSE06-D3(BJ)": -0.67, "rev-vdW-DF2": -0.59, "RPBE": 0.41, "ωB97M-V on a cluster": -0.65}], "agreement": {"margin": 0.03, "all methods but CCSD(T) on a cluster and RPBE and ωB97M-V on a cluster": {"on_each_member's_sign": {"agree": 2, "disagree": 0}, "on_each_pair's_order": {"agree": 1, "disagree": 0}}, "all methods": {"on_each_member's_sign": {"agree": 0, "disagree": 2}, "on_each_pair's_order": {"agree": 0, "disagree": 1}}, "HSE06-D3(BJ) against r²SCAN+rVV10": {"on_each_member's_sign": {"agree": 2, "disagree": 0}, "on_each_pair's_order": {"agree": 1, "disagree": 0}, "mean_difference": -0.13, "mean_absolute_difference_as_percent_of_the_mean_size": 29.5, "mean_absolute_difference_in_changes_between_members_as_percent_of_their_mean_size": 23.1}, "rev-vdW-DF2 against r²SCAN+rVV10": {"on_each_member's_sign": {"agree": 2, "disagree": 0}, "on_each_pair's_order": {"agree": 1, "disagree": 0}, "mean_difference": -0.025, "mean_absolute_difference_as_percent_of_the_mean_size": 5.7, "mean_absolute_difference_in_changes_between_members_as_percent_of_their_mean_size": 3.8}, "RPBE against r²SCAN+rVV10": {"on_each_member's_sign": {"agree": 0, "disagree": 2}, "on_each_pair's_order": {"agree": 0, "disagree": 1}, "mean_difference": 0.77, "mean_absolute_difference_as_percent_of_the_mean_size": 175.0, "mean_absolute_difference_in_changes_between_members_as_percent_of_their_mean_size": 161.5}, "ωB97M-V on a cluster against r²SCAN+rVV10": {"on_each_member's_sign": {"agree": 2, "disagree": 0}, "on_each_pair's_order": {"agree": 1, "disagree": 0}, "mean_difference": -0.1, "mean_absolute_difference_as_percent_of_the_mean_size": 22.7, "mean_absolute_difference_in_changes_between_members_as_percent_of_their_mean_size": 15.4}}}, {"quantity": "the reaction energy, in eV", "methods_and_checks": ["Plane-wave PAW DFT on slabs in VASP 6.6.1, with no zero-point terms. A learned potential proposed the structures, r²SCAN+rVV10 converged them, and any other method is a single point on those. This sort of step hasn't been checked against measurements. Where 17 of our saddles' energies from the gas were set against experiments, mostly for small molecules on silicon and metals, r²SCAN+rVV10 was off by 0.38 eV on average (70% of their mean size), and too low in 16. On the same structures the error was 0.30 eV (55%) in rev-vdW-DF2, 0.28 eV (51%) in RPBE. These checks, and any counts of repeated searches, are from calculations in our DFT code, another code. On our DFT code's structures for 81 cases, VASP's barriers and energies differed from that code's by a mean 0.016 eV in r²SCAN+rVV10 (1.4% of their mean size), by 0.009 eV or less in HSE06-D3(BJ) and RPBE (under 1%), and by 0.031 eV in rev-vdW-DF2 (3%). In the 38 quickest of 64 cases that were repeated whole, r²SCAN+rVV10's values differed by a median 0.013 eV (1%). But three of those searches ended with another path or site, and had values up to fourfold, or 1.5 eV, apart. RPBE has no dispersion term, so can put a state that dispersion binds, as it does a large adsorbed molecule, far too high. The methods' agreement is therefore also counted without it. A value “on a cluster” is a hybrid's on the slab, corrected to the named method on a cluster that is cut from it, and so isn't independent of that hybrid's."], "members": [{"member": "Cl", "r²SCAN+rVV10": 0.03, "CCSD(T) on a cluster": -0.02, "HSE06-D3(BJ)": -0.04, "rev-vdW-DF2": -0.03, "RPBE": 0.06, "ωB97M-V on a cluster": -0.03}, {"member": "NMe₂", "r²SCAN+rVV10": 0.14, "HSE06-D3(BJ)": 0.08, "rev-vdW-DF2": 0.08, "RPBE": 0.29, "ωB97M-V on a cluster": 0.12}], "agreement": {"margin": 0.03, "all methods but CCSD(T) on a cluster and RPBE and ωB97M-V on a cluster": {"on_each_member's_sign": {"agree": 1, "disagree": 0, "too_close_to_tell": 1}, "on_each_pair's_order": {"agree": 1, "disagree": 0}}, "all methods": {"on_each_member's_sign": {"agree": 1, "disagree": 1}, "on_each_pair's_order": {"agree": 1, "disagree": 0}}, "HSE06-D3(BJ) against r²SCAN+rVV10": {"on_each_member's_sign": {"agree": 1, "disagree": 0, "too_close_to_tell": 1}, "on_each_pair's_order": {"agree": 1, "disagree": 0}, "mean_difference": -0.065, "mean_absolute_difference_as_percent_of_the_mean_size": 76.5, "mean_absolute_difference_in_changes_between_members_as_percent_of_their_mean_size": 9.1}, "rev-vdW-DF2 against r²SCAN+rVV10": {"on_each_member's_sign": {"agree": 1, "disagree": 0, "too_close_to_tell": 1}, "on_each_pair's_order": {"agree": 1, "disagree": 0}, "mean_difference": -0.06, "mean_absolute_difference_as_percent_of_the_mean_size": 70.6, "mean_absolute_difference_in_changes_between_members_as_percent_of_their_mean_size": 0.0}, "RPBE against r²SCAN+rVV10": {"on_each_member's_sign": {"agree": 1, "disagree": 0, "too_close_to_tell": 1}, "on_each_pair's_order": {"agree": 1, "disagree": 0}, "mean_difference": 0.09, "mean_absolute_difference_as_percent_of_the_mean_size": 105.9, "mean_absolute_difference_in_changes_between_members_as_percent_of_their_mean_size": 109.1}, "ωB97M-V on a cluster against r²SCAN+rVV10": {"on_each_member's_sign": {"agree": 1, "disagree": 0, "too_close_to_tell": 1}, "on_each_pair's_order": {"agree": 1, "disagree": 0}, "mean_difference": -0.04, "mean_absolute_difference_as_percent_of_the_mean_size": 47.1, "mean_absolute_difference_in_changes_between_members_as_percent_of_their_mean_size": 36.4}}}]}